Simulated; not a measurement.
{"formula": "K2Hg2Te2S", "space_group": "C2/m", "property": "effective masses", "method": {"name": "r²SCAN+rVV10 without spin–orbit coupling or phonons, as the bare bands' conductivity masses, averaged over each edge's carriers at 300 K", "program": "The DFT code and BoltzTraP2 26.3.1", "known_error": "In our tests against HSE06 with spin–orbit coupling, r²SCAN's mean masses were 8% off for the electrons of 12 semiconductors and 13% off for the holes of nine, which were mostly too light."}, "notes": ["A carrier's mass is the harmonic mean over directions.", "The distance to the next band is the least at one k-point, among the states within 0.1 eV of the edge.", "Spin–orbit coupling on its heavy atoms can change the masses markedly.", "Coordinates of k are in the reciprocal axes of the conventional cell.", "The remaining notes are on the crystal's structure and ground state.", "Without spin–orbit coupling, a narrow gap in r²SCAN+rVV10 of a compound of Sb, Te, Hg or Tl can be too wide as well as too narrow.", "With spin–orbit coupling a gap in r²SCAN+rVV10 is usually too narrow, so it needn't be nearer the real one than the gap without."], "caution": "Some of these results are doubtful; see the notes after them.", "structure": {"cell": {"a": 14.999, "b": 4.546, "c": 8.216, "beta": 124.96}, "sites": [["K", "4i", 0.4492, 0, 0.1933], ["Hg", "4i", 0.1967, 0, 0.2885], ["Te", "4i", 0.1753, 0, 0.6423], ["S", "2a", 0, 0, 0]], "relaxed_in": "r²SCAN+rVV10", "starting_structure": "a calculated one from the Alexandria database"}, "values": {"electron_mass_mₑ": 0.27, "electron_masses_by_direction_mₑ": {"along b": 0.16, "normal to the bc plane": 0.22, "along c": 2.5}, "electron_density_of_states_mass_mₑ": 0.62, "effective_density_of_conduction_states_at_300_K_per_cm3": 1.2e+19, "conduction_bottom_at": "near k = (0.83, 0, 0.16)", "distance_to_the_next_conduction_band_eV": 1.66, "hole_mass_mₑ": 0.77, "hole_masses_by_direction_mₑ": {"along b": 0.3, "at 22° from the normal to the ab plane": 2.4, "at 3° from [10−1]": 5.1}, "hole_density_of_states_mass_mₑ": 2.3, "effective_density_of_valence_states_at_300_K_per_cm3": 8.6e+19, "valence_top_at": "near k = (0.22, 0, 0)", "distance_to_the_next_valence_band_eV": 0.0}, "ground_state": {"method": "r²SCAN+rVV10", "program": "dft", "energy_above_hull_meV_per_atom": 31, "magnetic_order": "none"}, "notes_on_the_results": {"notes": ["With spin–orbit coupling the valence top is at Γ, so the holes' masses may differ from these."]}, "run_times": {"this_property": ["r²SCAN+rVV10 single point with band energies, 6 runs (7 atoms, 108 k-points): from 8 s (bands at 64 k-points) to 16 s (bands at 320 k-points) on 16 vCPUs, summing to 72 s.", "r²SCAN+rVV10 single point with band energies (7 atoms, 108 k-points, bands at 2 k-points): 17 s on 4 vCPUs (Intel Xeon).", "BoltzTraP2, band interpolation and Boltzmann transport (7 atoms, 4 bands, 636 irreducible k-points): 40 s on 4 vCPUs (AMD EPYC).", "Together these used 23 vCPU-minutes."]}}